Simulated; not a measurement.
{"formula": "K4UO2(CO3)3", "space_group": "C2/c", "property": "orbital make-up of the electronic states", "method": {"name": "r²SCAN, with Löwdin's projections of the states", "program": "our DFT code", "known_error": "In our tests on 61 crystals, our DFT code and VASP agreed within 0.05 eV on a centre and 1 point on a share nine times in ten, but another choice of orbitals often changes a share by 10 to 60% of itself, and typically moves a centre by 0.1 eV, or by 0.3 for an early metal's d and 0.7 for a metal's p."}, "notes": ["Our DFT code projects the states on free atoms' orbitals, made orthogonal by Löwdin's method, and our own script averages over energy, so counts and shares are approximate.", "A shell's centre is the mean energy of the middle 80% of its filled states, over all its element's atoms, and its marks are the means around their 10% and 90% points. Its count includes its share of the bonds, so a formally empty shell has one too.", "What a shell has below the lowest energy that is counted, as in the 2s bands of N, O and F, is left out, so its count can be short.", "Energies are from the valence-band top, and states are counted down to −12 eV, or −17 for K 3p. A shell may have gaps between its marks, so its centre is a mean and needn't be a level. Weight in a distant band can pull a mark far out, and the centre too.", "In reality the 5f states of U are much changed by spin–orbit coupling and by correlation, which are left out, so their figures are only a rough guide.", "The shares of the highest filled and the lowest empty state are means over any states that are degenerate with them. Those within 0.3 eV can differ, since a flatter band nearby can outweigh that state.", "The rest of the states lies in shells that aren't named, such as most elements' outer s, or in no orbital, as between the atoms. Most metals' empty p shells aren't projected on, so their neighbours' counts and shares take in part of that weight.", "The d shell of U is wide enough to take in part of the neighbours' states, so its weight in the filled states can be too high.", "The remaining notes are on the crystal's structure and ground state.", "Where empty 5f levels set the gap, that in r²SCAN can be far narrower than a hybrid functional's, and we haven't tested it against measurement.", "With spin–orbit coupling a gap in r²SCAN is usually too narrow, so it needn't be nearer the real one than the gap without."], "values": {"filled_shells": {"K 3p": {"electrons_per_atom": 6.0, "centre_eV": -11.17, "lower_mark_eV": -11.3, "upper_mark_eV": -11.1}, "U 6d": {"electrons_per_atom": 1.7, "centre_eV": -3.51, "lower_mark_eV": -6.1, "upper_mark_eV": -1.2}, "U 5f": {"electrons_per_atom": 2.5, "centre_eV": -1.68, "lower_mark_eV": -3.3, "upper_mark_eV": -0.4}, "C 2p": {"electrons_per_atom": 1.4, "centre_eV": -5.32, "lower_mark_eV": -5.9, "upper_mark_eV": -4.6}, "O 2p": {"electrons_per_atom": 4.7, "centre_eV": -2.47, "lower_mark_eV": -6.1, "upper_mark_eV": -0.4}}, "shares_within_0.3_eV_of_the_valence_band_top_percent": {"O 2p": 92, "U 5f": 4, "U 6d": 2, "the rest": 2}, "shares_within_0.3_eV_of_the_conduction_band_bottom_percent": {"U 5f": 97, "O 2p": 3, "the rest": 1}, "shares_of_the_highest_filled_state_percent": {"O 2p": 95, "U 6d": 2, "the rest": 3}, "shares_of_the_lowest_empty_state_percent": {"U 5f": 96, "O 2p": 3, "the rest": 1}}, "structure": {"cell": {"a": 10.241, "b": 9.197, "c": 12.228, "beta": 95.02}, "sites": [["K", "8f", 0.1042, 0.1823, 0.0437], ["K", "8f", 0.1844, 0.3476, 0.3448], ["U", "4e", 0, 0.6966, 0.25], ["C", "4e", 0, 0.0091, 0.25], ["C", "8f", 0.1249, 0.4606, 0.5845], ["O", "4e", 0, 0.1455, 0.25], ["O", "8f", 0.042, 0.0675, 0.6703], ["O", "8f", 0.0632, 0.4747, 0.1599], ["O", "8f", 0.103, 0.3204, 0.5773], ["O", "8f", 0.1642, 0.3016, 0.8192], ["O", "8f", 0.1992, 0.4742, 0.0257]], "relaxed_in": "r²SCAN", "starting_structure": "a measured one from the Crystallography Open Database"}, "ground_state": {"method": "r²SCAN", "program": "our DFT code", "energy_above_hull_meV_per_atom": 0, "magnetic_order": "none"}, "notes_on_the_results": {"notes": ["The highest energy at which K 3p holds most of the states is −11.00 eV, and the next band begins 3.20 eV above that."]}, "run_times": {"this_property": ["Our DFT code, r²SCAN single point with density of states (38 atoms, 48 k-points, 320-point k-mesh for the density of states): 88 s on 16 vCPUs (AMD EPYC)."]}}